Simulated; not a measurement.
{"formula": "Tl2RuBr2F4", "space_group": "P-1", "property": "band gap", "method": {"name": "HSE06, without phonons or spin–orbit coupling", "program": "dft", "known_error": "In our one test on a magnet of a 4d or 5d metal HSE06's gap was about 2 eV wider than the measured one, and in 44 magnetic insulators of 3d metals it missed by 0.7 eV on average."}, "notes": ["Whether the gap is direct is judged in the zone of the magnetic cell, which is 4 times as large as the crystal's primitive cell and folds its bands.", "Spin–orbit coupling, which is left out, may change this gap.", "The remaining notes are on the crystal's structure and ground state.", "The magnetic orders were compared without spin–orbit coupling, which is strong on Ru, and can change which is lowest.", "r²SCAN can choose the wrong magnetic order, or give one to a crystal that really has none."], "caution": "The crystal's structure or ground state is in some doubt; see the notes after the results.", "values": {"band_gap_eV": 1.7, "gap_type": "indirect", "least_direct_gap_eV": 1.74, "band_gap_with_spin_orbit_eV": null}, "structure": {"cell": {"a": 6.309, "b": 6.494, "c": 6.591, "alpha": 92.61, "beta": 115.16, "gamma": 113.99}, "sites": [["Tl", "2i", 0.4924, 0.2811, 0.7281], ["Ru", "1a", 0, 0, 0], ["Br", "2i", 0.0732, 0.7519, 0.7629], ["F", "2i", 0.2533, 0.9807, 0.2757], ["F", "2i", 0.2818, 0.2808, 0.0015]], "relaxed_in": "r²SCAN", "starting_structure": "a calculated one from the Alexandria database"}, "ground_state": {"method": "r²SCAN", "program": "dft", "energy_above_hull_meV_per_atom": 0, "band_gap_eV": 0.47, "band_gap_with_spin_orbit_eV": 0.46, "magnetic_order": "antiferromagnetic"}, "notes_on_the_results": {"notes": ["HSE06 with spin–orbit coupling isn't set up here for magnets. The change that the coupling makes in r²SCAN would leave a gap of 1.69 eV, but what it does to this partly filled shell there needn't hold in HSE06.", "The remaining notes are on the crystal's structure and ground state.", "The crystal's relaxation began in space group I4/mmm with 9 atoms in the primitive cell, and didn't keep that symmetry.", "The ground state's band edges weren't searched for again with spin–orbit coupling, so its gap with that may be too wide."]}, "run_times": {"this_property": ["HSE06 single point with band energies (36 atoms, 6 k-points, bands at 9 k-points, spin-polarised): 97 s on 32 vCPUs (Intel Xeon)."]}}